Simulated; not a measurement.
{"formula": "CsSmMo2O8", "space_group": "P-3m1", "property": "orbital make-up of the electronic states", "method": {"name": "r²SCAN, with Löwdin's projections of the states", "program": "our DFT code", "known_error": "In our tests on 61 crystals, our DFT code and VASP agreed within 0.05 eV on a centre and 1 point on a share nine times in ten, but another choice of orbitals often changes a share by 10 to 60% of itself, and typically moves a centre by 0.1 eV, or by 0.3 for an early metal's d and 0.7 for a metal's p."}, "notes": ["Our DFT code projects the states on free atoms' orbitals, made orthogonal by Löwdin's method, and our own script averages over energy, so counts and shares are approximate.", "A shell's centre is the mean energy of the middle 80% of its filled states, over all its element's atoms, and its marks are the means around their 10% and 90% points. Its count includes its share of the bonds, so a formally empty shell has one too.", "What a shell has below the lowest energy that is counted, as in the 2s bands of N, O and F, is left out, so its count can be short.", "Energies are from the valence-band top, and states are counted down to −12 eV, or −17 for Cs 5p. A shell may have gaps between its marks, so its centre is a mean and needn't be a level. Weight in a distant band can pull a mark far out, and the centre too.", "The shares of the highest filled and the lowest empty state are means over any states that are degenerate with them. Those within 0.3 eV can differ, since a flatter band nearby can outweigh that state.", "The rest of the states lies in shells that aren't named, such as most elements' outer s, or in no orbital, as between the atoms. Most metals' empty p shells aren't projected on, so their neighbours' counts and shares take in part of that weight.", "The empty d shell of Cs isn't projected on, so the other atoms' shares take in part of that weight.", "The d shell of Sm is wide enough to take in part of the neighbours' states, so its weight in the filled states can be too high.", "These states are calculated without spin–orbit coupling, which would split Cs 5p.", "The remaining notes are on the crystal's structure and ground state.", "Sm is calculated as trivalent, with its 4f electrons held in the core, so their moment and levels are left out. Its PAW file is pslibrary's, regenerated with an added f projector that was set by agreement with VASP.", "Sm's empty 4f level may really lie below the conduction band, and narrow the gap.", "The gap in r²SCAN is usually too narrow, unless a real 4f level lies inside it."], "values": {"filled_shells": {"Cs 5p": {"electrons_per_atom": 6.0, "centre_eV": -5.38, "lower_mark_eV": -5.5, "upper_mark_eV": -4.6}, "Sm 5d": {"electrons_per_atom": 1.1, "centre_eV": -2.3, "lower_mark_eV": -3.7, "upper_mark_eV": -0.7}, "Mo 4d": {"electrons_per_atom": 3.4, "centre_eV": -3.11, "lower_mark_eV": -3.7, "upper_mark_eV": -2.7}, "O 2p": {"electrons_per_atom": 4.8, "centre_eV": -1.42, "lower_mark_eV": -3.4, "upper_mark_eV": -0.2}}, "shares_within_0.3_eV_of_the_valence_band_top_percent": {"O 2p": 98, "the rest": 2}, "shares_within_0.3_eV_of_the_conduction_band_bottom_percent": {"Mo 4d": 51, "O 2p": 27, "Sm 5d": 17, "the rest": 5}, "shares_of_the_highest_filled_state_percent": {"O 2p": 99, "the rest": 1}, "shares_of_the_lowest_empty_state_percent": {"Mo 4d": 52, "O 2p": 22, "Sm 5d": 21, "the rest": 4}}, "structure": {"cell": {"a": 6.074, "c": 8.254}, "sites": [["Cs", "1a", 0, 0, 0], ["Sm", "1b", 0, 0, 0.5], ["Mo", "2d", "1/3", "2/3", 0.2581], ["O", "2d", "1/3", "2/3", 0.0495], ["O", "6i", 0.173, 0.827, 0.3276]], "relaxed_in": "r²SCAN", "starting_structure": "a calculated one from the Open Quantum Materials Database"}, "ground_state": {"method": "r²SCAN", "program": "our DFT code", "energy_above_hull_meV_per_atom": 39, "magnetic_order_without_4f_moments": "none"}, "notes_on_the_results": {"notes": ["The highest energy at which Cs 5p holds most of the states is −5.28 eV, and the next band begins 1.45 eV above that.", "The remaining notes are on the crystal's structure and ground state.", "The crystal lies 39 meV per atom above another structure of this formula, one from the Materials Project in space group P2/c."]}, "run_times": {"this_property": ["Our DFT code, r²SCAN single point with density of states (12 atoms, 75 k-points, 847-point k-mesh for the density of states): 18 s on 16 vCPUs (Intel Xeon)."]}}